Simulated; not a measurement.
{"subject": "A step of wet etching: the Si–O bond of Si(OSiH₃)(OH)₂–OSiH₃, attacked in water by HF with HCl, with 3 further water molecules", "context": "The cluster is a free molecule that stands for one site of SiO₂, with no lattice to hold it. The etchant is met in HF–HCl cleans. Clusters and etchants are crossed systematically, so this needn't be a workable etch, and one step's rate isn't a film's etch rate.", "cluster_smiles": "O[Si:1](O)(O[SiH3])[O:2][SiH3]", "etchant_smiles": "[FH:3].Cl", "numbered_atoms": "1 is the centre, 2 leaves it, and 3 or an atom like it attacks. Protons on N, O, S and halogens are free to move, so the names are of the starting forms.", "total_charge": 0, "method": {"search": "A learned potential (OrbMol-v2), with a correction for the solvent that we fitted to DFT, searched at random for the complexes, intermediates and saddles, with protons passing directly or by way of the other molecules. It kept only paths on which the named etchant breaks the named bond, though a water may bind the centre too, and which leave the cluster's other bonds whole. So an attack by another of the molecules, on another bond or on a capping group may be faster. Most of that search ran on a quicker network that we taught to copy the potential, which then refined the lowest. All structures are closed shells, so no path by way of radicals, or of the solid's own electrons and holes, was searched.", "structures_and_vibrations": "B3LYP-D4 in PySCF, in a C-PCM continuum of water with SMD's radii (but at least 2 Å for metals), then converged the lowest candidates, followed each saddle downhill to both its ends by relaxations in short steps, and gave the vibrations, by differences of its forces. Its basis is def2-SVP on H to F, and def2-TZVP on heavier atoms without the main groups' f functions, with diffuse functions on N, chalcogens and halogens. Every structure, vibration and energy here is from DFT or beyond. ", "energies": "Final energies are single points by PySCF, in the def2-TZVPD basis with density fitting, in SMD's continuum of water at 25 °C, with SMD18's radii for Br and I and at least 2 Å for each metal. Elements past Kr have def2's scalar-relativistic core potentials, and there is no other relativity, no spin–orbit coupling and no counterpoise correction. The second continuum is C-PCM, with 1.2 times the van der Waals radii (1.32 Å for H, and at least 2.4 Å for metals) and no surface tensions. The values in a vacuum are on the same structures. There most ions with two or more negative charges don't bind their last electrons, which only the basis holds in. CCSD(T) is a composite estimate of its basis limit in a vacuum, with ωB97M-V's solvation energy added: Hartree–Fock in quadruple zeta, MP2's correlation extrapolated from triple and quadruple zeta (both by PySCF), and Psi4's DLPNO-CCSD(T) less its local MP2 in triple zeta, with its normal cut-offs, but for a tight one on pairs and looser ones on triples. The bases are jun-cc-pV(n+d)Z for H, B to F and Al to Cl, cc-pwCVnZ for the d block, and aug-cc-pwCVnZ less its highest diffuse shell for the heavier p block, with core potentials from Cu on. The d block's outer cores and the heavier p block's d shells are correlated, and other cores are frozen. On 14 small reactions of ours, the local approximation was 0.014 eV (0.6% of their mean size) from canonical CCSD(T) on average, and at most 0.04 eV (3%), and bound every complex a little too weakly.", "charges_and_bond_orders": "Charges, Wiberg's bond orders (both in intrinsic atomic orbitals) and frontier levels are ωB97M-V's in SMD. Atoms are numbered by their lines in that point's own structure, and angles are in degrees.", "free_energies": "A free energy adds to each method's energy the zero-point and thermal terms of a rigid rotor and harmonic oscillator, with Grimme's free-rotor entropy for soft modes, at 1 mol/L. Each state is the lowest arrangement that was found for it, with no symmetry number or entropy of conformers, so values are for one bond. Changes of conformer and of hydrogen bonds, the moves of protons away from an intermediate's centre or within the reactants' and products' complexes, and a metal's uptake of water are all taken to be fast.", "barriers_and_rates": "The barrier is the largest rise in free energy along the path, from the separate reactants, their complex, or any intermediate that is reached before that rise's top. B3LYP-D4, with estimated thermal terms, judges which minima off the path are so reached. But where such a minimum seemed deep enough to raise the barrier, and its way in lay within about 30 kJ/mol of that top, ωB97M-V at 25 °C settles it for all methods. Every method's barrier is along the path that is lowest by ωB97M-V, which needn't be its own lowest. Rates are Eyring's, with no tunnelling or recrossing. The continuum is that of pure water at 25 °C at every temperature, which is a rough stand-in for a hot or concentrated bath, and its own entropy is counted in the energy. Bringing molecules together costs a gas's entropy here, so a barrier from the separate reactants probably grows too fast with temperature, by roughly 15 kJ/mol in 100 K, and these rates give no reliable activation energy."}, "known_errors": "These calculations missed their check against measurements, in every method. On 31 measured rates of molecules in water, ωB97M-V's barriers are 13 kJ/mol (17%) off on average, which is over a hundredfold in rate. It orders 49 of 53 clearly different pairs of molecules' rates rightly, but its differences are about as far off as the measured ones are large. Against 19 etch rates of Si, Ge and their compounds, each taken as one site's barrier, it's 27 kJ/mol (30%) off, and orders only 16 of 21 clear pairs rightly, so it doesn't predict selectivities. Its 22 activation energies are 30 kJ/mol (51%) too low on average. No molecule tested an oxidation, fluoride's attack on Si, or any bond of Si or Ge but Si–O, and nothing tested HfO₂, ZrO₂, a low-k film or any III–V compound but AlN. For Si–O bonds, ωB97M-V's barriers are 13 kJ/mol (19%) too high on average for four methylsiloxanes with H₃O⁺ and OH⁻, but 30 (30%) too low against six etch rates of silica. In our own tests, three new searches in place of the one, with an earlier and less thorough way of following them up, moved 102 barriers by 4 kJ/mol (6%) on average, 13 of them by over 10, and by at most 26. Converging and vibrating the structures again in a triple-zeta basis on every atom moved 21 smaller cases' barriers by 1.2 kJ/mol (1.4%) on average, and by at most 4. The forces leave out the grid's response. Adding it, on a finer grid, moved 34 structures' free energies by 0.3 kJ/mol on average (0.4% of a typical barrier), and by at most 3.", "separate_reactants": {"about": "The zero of every level is the cluster alone at 1 mol/L, and the etchant together with its waters at 1 mol/L, each in the continuum. That leaves out the coming together of Cl⁻, H₃O⁺ and HF from a dilute bath, whose free energy is +45 kJ/mol by ωB97M-V at 1 mol/L, from three waters round each.", "cluster": {"centre": "Si2", "centre's_charge": 1.96, "centre's_neighbours": [{"atoms": "Si2–O6", "group": "O(Si), which leaves", "length_ang": 1.619, "bond_order": 0.73, "charge": -1.02, "hydrogen_bonds_accepted": 0}, {"atoms": "Si2–O1", "group": "OH", "length_ang": 1.633, "bond_order": 0.76, "charge": -0.91, "hydrogen_bonds_accepted": 0, "angle_from_the_leaving_atom": 105}, {"atoms": "Si2–O3", "group": "OH", "length_ang": 1.636, "bond_order": 0.75, "charge": -0.91, "hydrogen_bonds_accepted": 0, "angle_from_the_leaving_atom": 112}, {"atoms": "Si2–O4", "group": "O(Si)", "length_ang": 1.619, "bond_order": 0.72, "charge": -1.02, "hydrogen_bonds_accepted": 0, "angle_from_the_leaving_atom": 111}], "highest_filled_eV": -11.099, "lowest_empty_eV": 0.637, "imaginary_modes_counted_as_real_per_cm": ["16i"]}, "etchant_with_its_waters": {"molecules": "Cl⁻ + HF + H₃O⁺ + 2 H₂O", "highest_filled_eV": -9.801, "imaginary_modes_counted_as_real_per_cm": ["38i"]}}, "mechanism": "associative: the centre takes a new group, and the bond breaks afterwards", "lowest_path_found": [{"point": "the reactants' complex", "molecules": "Si₃H₈O₄ + HF + Cl⁻ + H₃O⁺ + 2 H₂O", "free_energy_at_25_C_kJ_per_mol": {"ωB97M-V": 14.5, "PBE0-D3(BJ)": 11.1, "r²SCAN-D4": 11.9, "LC-ωPBE-D3(BJ)": 15.7, "ωB97M-V in C-PCM": 16.6}, "energy_without_thermal_terms_by_ωB97M-V_kJ_per_mol": -52.4, "centre": "Si2", "centre's_charge": 1.95, "centre's_neighbours": [{"atoms": "Si2–O6", "group": "O(Si), which leaves", "length_ang": 1.615, "bond_order": 0.74, "charge": -1.02, "hydrogen_bonds_accepted": 0}, {"atoms": "Si2–O1", "group": "OH", "length_ang": 1.654, "bond_order": 0.69, "charge": -0.86, "hydrogen_bonds_accepted": 1, "angle_from_the_leaving_atom": 109}, {"atoms": "Si2–O3", "group": "OH", "length_ang": 1.62, "bond_order": 0.79, "charge": -0.92, "hydrogen_bonds_accepted": 0, "angle_from_the_leaving_atom": 108}, {"atoms": "Si2–O4", "group": "O(Si)", "length_ang": 1.616, "bond_order": 0.73, "charge": -1.02, "hydrogen_bonds_accepted": 0, "angle_from_the_leaving_atom": 112}], "imaginary_modes_counted_as_real_per_cm": ["28i"]}, {"point": "saddle 1", "what": "Between the two ends of its descents, Si2–F8 forms, H13 moves from O10 to O1, H24 moves from F8 to O11 and H26 moves from O11 to O12.", "unstable_mode_per_cm": "256i", "that_mode_mostly_changes": ["Si2–F8", "F8–H24", "O11–H24", "O10–H13"], "free_energy_at_25_C_kJ_per_mol": {"ωB97M-V": 58.9, "PBE0-D3(BJ)": 65.2, "r²SCAN-D4": 57.3, "LC-ωPBE-D3(BJ)": 64.2, "ωB97M-V in C-PCM": 62.7}, "energy_without_thermal_terms_by_ωB97M-V_kJ_per_mol": -10.7, "centre": "Si2", "centre's_charge": 1.93, "centre's_neighbours": [{"atoms": "Si2–O6", "group": "O(Si), which leaves", "length_ang": 1.614, "bond_order": 0.75, "charge": -1.01, "hydrogen_bonds_accepted": 0}, {"atoms": "Si2–O1", "group": "OH₂", "length_ang": 1.769, "bond_order": 0.5, "charge": -0.72, "hydrogen_bonds_accepted": 0, "angle_from_the_leaving_atom": 94}, {"atoms": "Si2–O3", "group": "OH", "length_ang": 1.62, "bond_order": 0.79, "charge": -0.91, "hydrogen_bonds_accepted": 0, "angle_from_the_leaving_atom": 119}, {"atoms": "Si2–O4", "group": "O(Si)", "length_ang": 1.61, "bond_order": 0.76, "charge": -1.01, "hydrogen_bonds_accepted": 0, "angle_from_the_leaving_atom": 121}, {"atoms": "Si2–F8", "group": "F", "length_ang": 2.288, "bond_order": 0.17, "charge": -0.58, "hydrogen_bonds_accepted": 1, "angle_from_the_leaving_atom": 82}], "other_changing_bonds": [{"atoms": "O1–H13", "length_ang": 1.095, "bond_order": 0.54}, {"atoms": "F8–H24", "length_ang": 1.191, "bond_order": 0.36}, {"atoms": "O10–H13", "length_ang": 1.36, "bond_order": 0.29}, {"atoms": "O11–H24", "length_ang": 1.158, "bond_order": 0.47}, {"atoms": "O11–H26", "length_ang": 1.022, "bond_order": 0.66}, {"atoms": "O12–H26", "length_ang": 1.562, "bond_order": 0.17}]}, {"point": "intermediate 1", "what": "an adduct", "molecules": "Si₃H₉O₄F + Cl⁻ + H₃O⁺ + 2 H₂O", "free_energy_at_25_C_kJ_per_mol": {"ωB97M-V": 20.9, "PBE0-D3(BJ)": 29.4, "r²SCAN-D4": 24.0, "LC-ωPBE-D3(BJ)": 28.7, "ωB97M-V in C-PCM": 23.6}, "energy_without_thermal_terms_by_ωB97M-V_kJ_per_mol": -62.4, "centre": "Si2", "centre's_charge": 1.92, "centre's_neighbours": [{"atoms": "Si2–O6", "group": "O(Si), which leaves", "length_ang": 1.647, "bond_order": 0.7, "charge": -1.02, "hydrogen_bonds_accepted": 0}, {"atoms": "Si2–O1", "group": "OH₂", "length_ang": 1.876, "bond_order": 0.41, "charge": -0.7, "hydrogen_bonds_accepted": 0, "angle_from_the_leaving_atom": 87}, {"atoms": "Si2–O3", "group": "OH", "length_ang": 1.682, "bond_order": 0.67, "charge": -0.85, "hydrogen_bonds_accepted": 1, "angle_from_the_leaving_atom": 119}, {"atoms": "Si2–O4", "group": "O(Si)", "length_ang": 1.646, "bond_order": 0.7, "charge": -1.02, "hydrogen_bonds_accepted": 0, "angle_from_the_leaving_atom": 122}, {"atoms": "Si2–F8", "group": "F", "length_ang": 1.709, "bond_order": 0.5, "charge": -0.62, "hydrogen_bonds_accepted": 0, "angle_from_the_leaving_atom": 94}]}, {"point": "saddle 2", "what": "Between the two ends of its descents, H27 moves from O12 to O6.", "unstable_mode_per_cm": "467i", "that_mode_mostly_changes": ["O6–H27", "O12–H27"], "free_energy_at_25_C_kJ_per_mol": {"ωB97M-V": 38.6, "PBE0-D3(BJ)": 43.6, "r²SCAN-D4": 36.8, "LC-ωPBE-D3(BJ)": 40.6, "ωB97M-V in C-PCM": 35.8}, "energy_without_thermal_terms_by_ωB97M-V_kJ_per_mol": -27.4, "note": "By ωB97M-V, with the thermal terms, it lies under a neighbouring minimum, and so is no barrier from that side.", "centre": "Si2", "centre's_charge": 1.94, "centre's_neighbours": [{"atoms": "Si2–O6", "group": "OH(Si), which leaves", "length_ang": 1.803, "bond_order": 0.47, "charge": -0.91, "hydrogen_bonds_accepted": 0}, {"atoms": "Si2–O1", "group": "OH₂", "length_ang": 1.725, "bond_order": 0.56, "charge": -0.73, "hydrogen_bonds_accepted": 0, "angle_from_the_leaving_atom": 87}, {"atoms": "Si2–O3", "group": "OH", "length_ang": 1.654, "bond_order": 0.75, "charge": -0.91, "hydrogen_bonds_accepted": 0, "angle_from_the_leaving_atom": 89}, {"atoms": "Si2–O4", "group": "O(Si)", "length_ang": 1.65, "bond_order": 0.68, "charge": -1.01, "hydrogen_bonds_accepted": 0, "angle_from_the_leaving_atom": 89}, {"atoms": "Si2–F8", "group": "F", "length_ang": 1.697, "bond_order": 0.52, "charge": -0.63, "hydrogen_bonds_accepted": 0, "angle_from_the_leaving_atom": 175}], "other_changing_bonds": [{"atoms": "O6–H27", "length_ang": 1.204, "bond_order": 0.41}, {"atoms": "O12–H27", "length_ang": 1.209, "bond_order": 0.42}]}, {"point": "intermediate 2", "what": "an adduct", "molecules": "Si₃H₁₀O₄F⁺ + Cl⁻ + 3 H₂O", "free_energy_at_25_C_kJ_per_mol": {"ωB97M-V": 38.9, "PBE0-D3(BJ)": 45.4, "r²SCAN-D4": 39.9, "LC-ωPBE-D3(BJ)": 42.1, "ωB97M-V in C-PCM": 33.7}, "energy_without_thermal_terms_by_ωB97M-V_kJ_per_mol": -30.5, "centre": "Si2", "centre's_charge": 1.94, "centre's_neighbours": [{"atoms": "Si2–O6", "group": "OH(Si), which leaves", "length_ang": 1.845, "bond_order": 0.42, "charge": -0.86, "hydrogen_bonds_accepted": 0}, {"atoms": "Si2–O1", "group": "OH₂", "length_ang": 1.712, "bond_order": 0.58, "charge": -0.74, "hydrogen_bonds_accepted": 0, "angle_from_the_leaving_atom": 87}, {"atoms": "Si2–O3", "group": "OH", "length_ang": 1.65, "bond_order": 0.75, "charge": -0.9, "hydrogen_bonds_accepted": 0, "angle_from_the_leaving_atom": 88}, {"atoms": "Si2–O4", "group": "O(Si)", "length_ang": 1.646, "bond_order": 0.68, "charge": -1.01, "hydrogen_bonds_accepted": 0, "angle_from_the_leaving_atom": 87}, {"atoms": "Si2–F8", "group": "F", "length_ang": 1.685, "bond_order": 0.53, "charge": -0.62, "hydrogen_bonds_accepted": 0, "angle_from_the_leaving_atom": 176}], "imaginary_modes_counted_as_real_per_cm": ["50i"]}, {"point": "saddle 3", "what": "Between the two ends of its descents, H13 moves from O1 to O10.", "unstable_mode_per_cm": "449i", "that_mode_mostly_changes": ["O10–H13", "O1–H13"], "free_energy_at_25_C_kJ_per_mol": {"ωB97M-V": 36.8, "PBE0-D3(BJ)": 41.7, "r²SCAN-D4": 36.2, "LC-ωPBE-D3(BJ)": 38.6, "ωB97M-V in C-PCM": 34.5}, "energy_without_thermal_terms_by_ωB97M-V_kJ_per_mol": -28.3, "note": "By ωB97M-V, with the thermal terms, it lies under a neighbouring minimum, and so is no barrier from that side.", "centre": "Si2", "centre's_charge": 1.94, "centre's_neighbours": [{"atoms": "Si2–O6", "group": "OH(Si), which leaves", "length_ang": 1.862, "bond_order": 0.41, "charge": -0.85, "hydrogen_bonds_accepted": 0}, {"atoms": "Si2–O1", "group": "OH₂", "length_ang": 1.693, "bond_order": 0.62, "charge": -0.78, "hydrogen_bonds_accepted": 0, "angle_from_the_leaving_atom": 87}, {"atoms": "Si2–O3", "group": "OH", "length_ang": 1.653, "bond_order": 0.74, "charge": -0.91, "hydrogen_bonds_accepted": 0, "angle_from_the_leaving_atom": 87}, {"atoms": "Si2–O4", "group": "O(Si)", "length_ang": 1.65, "bond_order": 0.67, "charge": -1.01, "hydrogen_bonds_accepted": 0, "angle_from_the_leaving_atom": 86}, {"atoms": "Si2–F8", "group": "F", "length_ang": 1.69, "bond_order": 0.53, "charge": -0.63, "hydrogen_bonds_accepted": 0, "angle_from_the_leaving_atom": 178}], "other_changing_bonds": [{"atoms": "O1–H13", "length_ang": 1.196, "bond_order": 0.42}, {"atoms": "O10–H13", "length_ang": 1.212, "bond_order": 0.41}], "other_imaginary_modes_counted_as_real_per_cm": ["28i"]}, {"point": "intermediate 3", "what": "an adduct", "molecules": "Si₃H₉O₄F + Cl⁻ + H₃O⁺ + 2 H₂O", "free_energy_at_25_C_kJ_per_mol": {"ωB97M-V": 34.4, "PBE0-D3(BJ)": 40.3, "r²SCAN-D4": 36.0, "LC-ωPBE-D3(BJ)": 40.4, "ωB97M-V in C-PCM": 31.6}, "energy_without_thermal_terms_by_ωB97M-V_kJ_per_mol": -48.0, "centre": "Si2", "centre's_charge": 1.93, "centre's_neighbours": [{"atoms": "Si2–O6", "group": "OH(Si), which leaves", "length_ang": 1.991, "bond_order": 0.33, "charge": -0.83, "hydrogen_bonds_accepted": 0}, {"atoms": "Si2–O1", "group": "OH", "length_ang": 1.654, "bond_order": 0.73, "charge": -0.88, "hydrogen_bonds_accepted": 1, "angle_from_the_leaving_atom": 88}, {"atoms": "Si2–O3", "group": "OH", "length_ang": 1.665, "bond_order": 0.7, "charge": -0.87, "hydrogen_bonds_accepted": 1, "angle_from_the_leaving_atom": 85}, {"atoms": "Si2–O4", "group": "O(Si)", "length_ang": 1.643, "bond_order": 0.69, "charge": -1.01, "hydrogen_bonds_accepted": 0, "angle_from_the_leaving_atom": 84}, {"atoms": "Si2–F8", "group": "F", "length_ang": 1.676, "bond_order": 0.54, "charge": -0.62, "hydrogen_bonds_accepted": 0, "angle_from_the_leaving_atom": 179}], "imaginary_modes_counted_as_real_per_cm": ["16i"]}, {"point": "saddle 4", "what": "Between the two ends of its descents, Si2–O6 breaks.", "unstable_mode_per_cm": "131i", "that_mode_mostly_changes": ["Si2–O6"], "free_energy_at_25_C_kJ_per_mol": {"ωB97M-V": 35.0, "PBE0-D3(BJ)": 42.4, "r²SCAN-D4": 37.8, "LC-ωPBE-D3(BJ)": 43.8, "ωB97M-V in C-PCM": 32.0}, "energy_without_thermal_terms_by_ωB97M-V_kJ_per_mol": -45.7, "centre": "Si2", "centre's_charge": 1.95, "centre's_neighbours": [{"atoms": "Si2–O6", "group": "OH(Si), which leaves", "length_ang": 2.234, "bond_order": 0.22, "charge": -0.86, "hydrogen_bonds_accepted": 0}, {"atoms": "Si2–O1", "group": "OH", "length_ang": 1.637, "bond_order": 0.75, "charge": -0.88, "hydrogen_bonds_accepted": 1, "angle_from_the_leaving_atom": 85}, {"atoms": "Si2–O3", "group": "OH", "length_ang": 1.653, "bond_order": 0.71, "charge": -0.87, "hydrogen_bonds_accepted": 1, "angle_from_the_leaving_atom": 80}, {"atoms": "Si2–O4", "group": "O(Si)", "length_ang": 1.627, "bond_order": 0.71, "charge": -1.01, "hydrogen_bonds_accepted": 0, "angle_from_the_leaving_atom": 81}, {"atoms": "Si2–F8", "group": "F", "length_ang": 1.65, "bond_order": 0.57, "charge": -0.61, "hydrogen_bonds_accepted": 0, "angle_from_the_leaving_atom": 178}]}, {"point": "the products' complex", "molecules": "Si₂H₅O₃F + SiH₄O + Cl⁻ + H₃O⁺ + 2 H₂O", "free_energy_at_25_C_kJ_per_mol": {"ωB97M-V": 8.6, "PBE0-D3(BJ)": 7.5, "r²SCAN-D4": 6.6, "LC-ωPBE-D3(BJ)": 15.3, "ωB97M-V in C-PCM": 11.5}, "energy_without_thermal_terms_by_ωB97M-V_kJ_per_mol": -69.1, "centre": "Si2", "centre's_charge": 2.01, "centre's_neighbours": [{"atoms": "Si2–O6", "group": "OH(Si), which leaves", "length_ang": 3.767, "bond_order": 0, "charge": -0.88, "hydrogen_bonds_accepted": 1}, {"atoms": "Si2–O1", "group": "OH", "length_ang": 1.626, "bond_order": 0.76, "charge": -0.9, "hydrogen_bonds_accepted": 1}, {"atoms": "Si2–O3", "group": "OH", "length_ang": 1.62, "bond_order": 0.77, "charge": -0.9, "hydrogen_bonds_accepted": 1}, {"atoms": "Si2–O4", "group": "O(Si)", "length_ang": 1.603, "bond_order": 0.76, "charge": -1.02, "hydrogen_bonds_accepted": 0}, {"atoms": "Si2–F8", "group": "F", "length_ang": 1.608, "bond_order": 0.63, "charge": -0.58, "hydrogen_bonds_accepted": 0}]}], "barrier": {"at_25_C_kJ_per_mol": {"ωB97M-V": 58.9, "PBE0-D3(BJ)": 65.2, "r²SCAN-D4": 57.3, "LC-ωPBE-D3(BJ)": 64.2, "ωB97M-V in C-PCM": 62.7}, "range_over_the_methods_kJ_per_mol": 7.9, "that_range_as_percent_of_ωB97M-V's_barrier": 13, "by_ωB97M-V_it_runs": "from the separate reactants to saddle 1", "its_parts_by_ωB97M-V_kJ_per_mol": {"energy_in_a_vacuum": -46.8, "the_continuum": 36.2, "zero_point_energy": 9.4, "thermal_enthalpy": -1.8, "minus_T_times_entropy": 62.0}, "the_same_rise_by_the_structures'_B3LYP-D4_kJ_per_mol": 67.0}, "rates": [{"celsius": 25, "barrier_by_ωB97M-V_kJ_per_mol": 58.9, "log10_of_the_rate_per_second_with_1_mol_per_L_of_etchant_with_its_parts_together": {"ωB97M-V": 2.5, "PBE0-D3(BJ)": 1.4, "r²SCAN-D4": 2.8, "LC-ωPBE-D3(BJ)": 1.5, "ωB97M-V in C-PCM": 1.8}}, {"celsius": 80, "barrier_by_ωB97M-V_kJ_per_mol": 70.1, "log10_of_the_rate_per_second_with_1_mol_per_L_of_etchant_with_its_parts_together": {"ωB97M-V": 2.5, "PBE0-D3(BJ)": 1.6, "r²SCAN-D4": 2.7, "LC-ωPBE-D3(BJ)": 1.7, "ωB97M-V in C-PCM": 1.9}}], "another_path": {"mechanism": "associative: the centre takes a new group, and the bond breaks afterwards", "points": ["the reactants' complex", {"point": "saddle 5", "what": "Between the two ends of its descents, Si2–F8 forms and H28 moves from F8 to O12.", "unstable_mode_per_cm": "159i", "that_mode_mostly_changes": ["Si2–F8", "F8–H28"], "free_energy_at_25_C_kJ_per_mol": {"ωB97M-V": 61.9, "PBE0-D3(BJ)": 67.6, "r²SCAN-D4": 59.4, "LC-ωPBE-D3(BJ)": 68.1, "ωB97M-V in C-PCM": 69.4}, "energy_without_thermal_terms_by_ωB97M-V_kJ_per_mol": -18.7, "centre": "Si2", "centre's_charge": 1.9, "centre's_neighbours": [{"atoms": "Si2–O6", "group": "O(Si), which leaves", "length_ang": 1.687, "bond_order": 0.61, "charge": -1.01, "hydrogen_bonds_accepted": 1}, {"atoms": "Si2–O1", "group": "OH", "length_ang": 1.675, "bond_order": 0.67, "charge": -0.85, "hydrogen_bonds_accepted": 1, "angle_from_the_leaving_atom": 96}, {"atoms": "Si2–O3", "group": "OH", "length_ang": 1.646, "bond_order": 0.76, "charge": -0.9, "hydrogen_bonds_accepted": 0, "angle_from_the_leaving_atom": 96}, {"atoms": "Si2–O4", "group": "O(Si)", "length_ang": 1.634, "bond_order": 0.71, "charge": -1.01, "hydrogen_bonds_accepted": 0, "angle_from_the_leaving_atom": 99}, {"atoms": "Si2–F8", "group": "F", "length_ang": 2.104, "bond_order": 0.25, "charge": -0.6, "hydrogen_bonds_accepted": 1, "angle_from_the_leaving_atom": 177}], "other_changing_bonds": [{"atoms": "F8–H28", "length_ang": 1.316, "bond_order": 0.27}, {"atoms": "O12–H28", "length_ang": 1.08, "bond_order": 0.56}]}, {"point": "intermediate 4", "what": "an adduct", "molecules": "Si₃H₈O₄F⁻ + Cl⁻ + 2 H₃O⁺ + H₂O", "free_energy_at_25_C_kJ_per_mol": {"ωB97M-V": 44.2, "PBE0-D3(BJ)": 46.2, "r²SCAN-D4": 39.5, "LC-ωPBE-D3(BJ)": 47.3, "ωB97M-V in C-PCM": 47.3}, "energy_without_thermal_terms_by_ωB97M-V_kJ_per_mol": -38.4, "centre": "Si2", "centre's_charge": 1.92, "centre's_neighbours": [{"atoms": "Si2–O6", "group": "O(Si), which leaves", "length_ang": 1.662, "bond_order": 0.67, "charge": -1.01, "hydrogen_bonds_accepted": 0}, {"atoms": "Si2–O1", "group": "OH", "length_ang": 1.679, "bond_order": 0.69, "charge": -0.87, "hydrogen_bonds_accepted": 1, "angle_from_the_leaving_atom": 121}, {"atoms": "Si2–O3", "group": "OH", "length_ang": 1.704, "bond_order": 0.62, "charge": -0.81, "hydrogen_bonds_accepted": 1, "angle_from_the_leaving_atom": 120}, {"atoms": "Si2–O4", "group": "O(Si)", "length_ang": 1.76, "bond_order": 0.52, "charge": -0.99, "hydrogen_bonds_accepted": 1, "angle_from_the_leaving_atom": 91}, {"atoms": "Si2–F8", "group": "F", "length_ang": 1.731, "bond_order": 0.49, "charge": -0.64, "hydrogen_bonds_accepted": 0, "angle_from_the_leaving_atom": 91}], "imaginary_modes_counted_as_real_per_cm": ["16i"]}, {"point": "saddle 6", "what": "Between the two ends of its descents, H27 moves from O12 to O6.", "unstable_mode_per_cm": "499i", "that_mode_mostly_changes": ["O6–H27", "O12–H27"], "free_energy_at_25_C_kJ_per_mol": {"ωB97M-V": 45.2, "PBE0-D3(BJ)": 48.7, "r²SCAN-D4": 41.3, "LC-ωPBE-D3(BJ)": 46.4, "ωB97M-V in C-PCM": 47.1}, "energy_without_thermal_terms_by_ωB97M-V_kJ_per_mol": -24.0, "centre": "Si2", "centre's_charge": 1.92, "centre's_neighbours": [{"atoms": "Si2–O6", "group": "OH(Si), which leaves", "length_ang": 1.817, "bond_order": 0.45, "charge": -0.91, "hydrogen_bonds_accepted": 0}, {"atoms": "Si2–O1", "group": "OH", "length_ang": 1.66, "bond_order": 0.73, "charge": -0.91, "hydrogen_bonds_accepted": 0, "angle_from_the_leaving_atom": 89}, {"atoms": "Si2–O3", "group": "OH", "length_ang": 1.695, "bond_order": 0.63, "charge": -0.82, "hydrogen_bonds_accepted": 1, "angle_from_the_leaving_atom": 87}, {"atoms": "Si2–O4", "group": "O(Si)", "length_ang": 1.657, "bond_order": 0.67, "charge": -1.01, "hydrogen_bonds_accepted": 0, "angle_from_the_leaving_atom": 88}, {"atoms": "Si2–F8", "group": "F", "length_ang": 1.712, "bond_order": 0.51, "charge": -0.64, "hydrogen_bonds_accepted": 0, "angle_from_the_leaving_atom": 178}], "other_changing_bonds": [{"atoms": "O6–H27", "length_ang": 1.202, "bond_order": 0.41}, {"atoms": "O12–H27", "length_ang": 1.211, "bond_order": 0.41}], "other_imaginary_modes_counted_as_real_per_cm": ["14i"]}, "intermediate 3", "saddle 4", "the products' complex"], "barrier_at_25_C_kJ_per_mol": {"ωB97M-V": 61.9, "PBE0-D3(BJ)": 67.6, "r²SCAN-D4": 59.4, "LC-ωPBE-D3(BJ)": 68.1, "ωB97M-V in C-PCM": 69.4}}, "net_reaction": {"about": "That bond's reaction with the neutral reagent, between separate molecules in the continuum with no explicit water, each at 1 mol/L but for water, which is pure. Against eight measured equilibria, ωB97M-V's net reactions are 28 kJ/mol (109%) too favourable for the four in which HF replaces a borate's OH, and 6 (47%) off on average for the rest. Against the NBS tables (Wagman et al., J. Phys. Chem. Ref. Data 11, Suppl. 2, 1982), ωB97M-V in SMD hydrates a lone HF 14 kJ/mol (43%) too weakly, and a water 4 kJ/mol (16%) too strongly, which by itself makes the side with HF too high.", "smiles": "F + O[Si](O)(O[SiH3])O[SiH3] >> O[SiH3] + O[Si](O)(F)O[SiH3]", "free_energy_at_25_C_kJ_per_mol": {"ωB97M-V": -26.8, "PBE0-D3(BJ)": -24.6, "r²SCAN-D4": -29.7, "LC-ωPBE-D3(BJ)": -23.0, "CCSD(T)": -25.6, "ωB97M-V in C-PCM": -24.1}, "energy_without_thermal_terms_by_ωB97M-V_kJ_per_mol": -21.8}, "other_saddles_or_held_points": {"about": "These are the structures' own B3LYP-D4 energies, with no thermal terms, above the reactants' complex. None is on the paths above.", "list": [{"between": ["intermediate 1", "an adduct"], "is_a_saddle": true, "energy_kJ_per_mol": 25.7, "changing_bonds_ang": ["O–H 1.14", "O–H 1.29"]}, {"between": ["the reactants' complex", "an adduct"], "is_a_saddle": true, "energy_kJ_per_mol": 63.2, "changing_bonds_ang": ["Si–F 2.17", "F–H 1.19", "O–H 1.16"]}, {"between": ["intermediate 4", "intermediate 1"], "is_a_saddle": true, "energy_kJ_per_mol": 71.7, "changing_bonds_ang": ["O–H 2.32"]}]}, "starts_in_the_search": 9981, "series": ["Si–OSiH₃, with OH or OSiH₃ on the centre, in which what changes is the number of OSiH₃ groups on the centre", "Si(OSiH₃)–OSiH₃, with OH or F on the centre, in which what changes is the number of F groups on the centre", "Si(OSiH₃)(OH)₂–OSiH₃ with each etchant"], "structures_ang": {"the separate cluster": ["O -2.441 0.734 0.450", "Si -0.810 0.674 0.385", "O -0.113 2.071 0.872", "O -0.294 0.429 -1.129", "Si 0.935 0.482 -2.228", "O -0.396 -0.566 1.340", "Si 0.429 -1.984 1.510", "H -2.897 1.464 0.005", "H -0.295 2.407 1.763", "H 0.892 1.777 -2.947", "H 2.237 0.339 -1.533", "H 0.745 -0.633 -3.183", "H 1.373 -1.848 2.644", "H 1.174 -2.278 0.263", "H -0.540 -3.069 1.789"], "the reactants' complex": ["O 1.627 0.572 0.632", "Si 0.251 1.386 0.208", "O -0.839 1.423 1.407", "O -0.297 0.583 -1.083", "Si -0.188 0.301 -2.706", "O 0.630 2.913 -0.159", "Si 0.189 4.480 -0.427", "F -0.061 -2.766 -1.246", "Cl -1.824 -1.243 2.576", "O -2.177 -2.224 -0.308", "O 0.898 -2.730 2.654", "O 1.768 -2.033 0.400", "H 2.141 0.873 1.398", "H -1.161 0.571 1.797", "H 1.080 -0.398 -3.015", "H -1.346 -0.528 -3.103", "H -0.225 1.597 -3.426", "H -0.623 4.559 -1.664", "H 1.426 5.276 -0.580", "H -0.601 4.980 0.723", "H 1.426 -2.369 1.334", "H -1.005 -2.511 -0.833", "H -2.594 -1.498 -0.802", "H -2.070 -1.889 0.625", "H 0.005 -2.304 2.703", "H 0.736 -3.685 2.728", "H 1.081 -2.312 -0.279", "H 1.754 -1.025 0.446"], "saddle 1": ["O -2.388 -0.292 -0.766", "Si -0.902 0.527 -0.266", "O -0.888 0.260 1.332", "O -1.337 2.014 -0.700", "Si -0.797 3.579 -0.757", "O 0.047 -0.368 -1.217", "Si 1.528 -0.391 -1.953", "F 1.076 1.599 0.153", "Cl -0.992 -2.715 2.162", "O -2.419 -2.736 -0.563", "O 2.342 0.601 1.861", "O 2.023 -1.961 1.769", "H -2.423 -1.385 -0.724", "H -0.968 -0.674 1.651", "H 0.344 3.707 -1.690", "H -0.430 4.062 0.592", "H -1.936 4.377 -1.267", "H 1.779 0.884 -2.660", "H 1.477 -1.499 -2.935", "H 2.602 -0.662 -0.973", "H -1.940 -2.888 0.295", "H -3.236 0.066 -0.449", "H 2.027 0.905 2.729", "H 1.706 1.103 1.034", "H 1.077 -2.235 1.852", "H 2.197 -0.410 1.830", "H -1.882 -3.165 -1.250", "H 2.313 -2.303 0.908"], "intermediate 1": ["O 0.243 -1.020 -0.442", "Si -1.046 -0.036 0.501", "O -0.322 1.361 -0.091", "O -2.176 -0.803 -0.418", "Si -3.817 -0.730 -0.572", "O -0.432 -0.723 1.866", "Si -0.708 -0.592 3.487", "F -2.214 0.873 1.356", "Cl 0.306 -0.862 -3.425", "O 2.798 -0.700 0.405", "O 2.182 1.659 -0.602", "O 2.337 1.420 -3.111", "H 1.181 -0.978 -0.116", "H -0.746 2.183 0.202", "H -4.252 0.634 -0.961", "H -4.192 -1.686 -1.640", "H -4.485 -1.120 0.692", "H -0.490 0.800 3.949", "H -2.088 -1.015 3.826", "H 0.259 -1.488 4.162", "H 3.492 -1.237 -0.014", "H 0.257 -0.951 -1.449", "H 1.179 1.595 -0.412", "H 2.564 0.821 -0.201", "H 1.715 0.666 -3.301", "H 2.293 1.577 -1.639", "H 2.952 -0.768 1.362", "H 3.210 1.120 -3.412"], "saddle 2": ["O 0.869 0.847 0.092", "Si -0.808 0.760 0.488", "O -1.897 1.642 -0.391", "O -1.260 -0.323 1.648", "Si -1.408 -0.374 3.291", "O -0.932 -0.557 -0.737", "Si -1.174 -2.189 -0.411", "F -0.545 2.009 1.605", "Cl 1.763 -0.909 -4.149", "O 2.170 -0.923 -1.098", "O 2.499 2.481 1.194", "O -0.779 0.175 -3.031", "H 1.398 0.108 -0.442", "H -2.060 2.533 -0.048", "H -1.835 -1.748 3.640", "H -0.109 -0.078 3.941", "H -2.428 0.597 3.754", "H -1.045 -2.845 -1.732", "H -2.529 -2.427 0.128", "H -0.138 -2.704 0.507", "H 3.416 2.279 0.946", "H 0.055 -0.204 -3.458", "H 3.118 -0.800 -0.930", "H 2.073 -0.915 -2.088", "H 1.506 1.502 0.557", "H 2.483 2.425 2.164", "H -0.866 -0.212 -1.889", "H -1.535 -0.150 -3.548"], "intermediate 2": ["O 0.830 0.770 0.240", "Si -0.875 0.695 0.380", "O -1.805 1.541 -0.688", "O -1.486 -0.418 1.426", "Si -1.877 -0.530 3.027", "O -0.811 -0.662 -0.869", "Si -1.010 -2.317 -0.544", "F -0.820 1.935 1.520", "Cl 2.455 -0.153 -3.874", "O 2.289 -0.861 -0.911", "O 2.288 2.424 1.530", "O -0.519 -0.022 -3.243", "H 1.451 0.066 -0.276", "H -2.032 2.439 -0.404", "H -2.319 -1.923 3.262", "H -0.695 -0.230 3.870", "H -2.976 0.408 3.358", "H -0.662 -2.969 -1.825", "H -2.413 -2.606 -0.191", "H -0.077 -2.732 0.519", "H 3.186 2.073 1.650", "H -0.823 0.891 -3.374", "H 3.184 -0.818 -0.538", "H 2.389 -0.637 -1.879", "H 1.390 1.437 0.784", "H 1.963 2.596 2.429", "H -0.674 -0.372 -1.892", "H 0.449 -0.024 -3.489"], "saddle 3": ["O 0.923 0.866 0.049", "Si -0.707 0.796 0.502", "O -1.825 1.645 -0.372", "O -1.142 -0.334 1.622", "Si -1.320 -0.449 3.259", "O -0.895 -0.569 -0.750", "Si -1.262 -2.186 -0.394", "F -0.479 2.024 1.640", "Cl 2.006 -1.101 -3.931", "O 2.358 -0.771 -0.973", "O 2.631 2.559 1.048", "O -0.680 0.111 -3.137", "H 1.586 0.027 -0.485", "H -1.998 2.538 -0.036", "H -1.724 -1.844 3.547", "H -0.041 -0.148 3.944", "H -2.370 0.483 3.734", "H -1.242 -2.842 -1.721", "H -2.605 -2.299 0.205", "H -0.217 -2.763 0.473", "H 2.593 2.608 2.017", "H -1.392 -0.252 -3.687", "H 2.218 -0.895 -1.965", "H 2.244 -1.644 -0.562", "H 1.528 1.554 0.476", "H 2.470 3.469 0.750", "H -0.821 -0.292 -1.770", "H 0.163 -0.292 -3.484"], "intermediate 3": ["O 0.372 0.637 1.538", "Si 0.728 -0.618 0.522", "O 1.148 -0.304 -1.057", "O 0.327 -2.165 0.901", "Si 1.065 -3.518 1.495", "O -1.141 -0.525 -0.157", "Si -2.034 -1.871 -0.674", "F 2.307 -0.714 1.074", "Cl -2.489 1.909 0.857", "O -0.388 3.297 -0.834", "O 1.609 2.986 0.725", "O 0.018 1.575 -2.631", "H -0.530 1.019 1.542", "H 2.105 -0.289 -1.218", "H 0.055 -4.600 1.478", "H 2.218 -3.897 0.645", "H 1.526 -3.286 2.885", "H -2.504 -2.669 0.476", "H -1.172 -2.657 -1.575", "H -3.190 -1.304 -1.404", "H 1.301 2.170 1.182", "H -1.662 0.312 0.056", "H -0.234 2.611 -1.613", "H -1.146 2.925 -0.292", "H 1.699 3.660 1.417", "H 0.442 3.246 -0.218", "H -0.815 1.255 -3.013", "H 0.384 0.815 -2.108"], "saddle 4": ["O 0.436 0.583 1.511", "Si 0.883 -0.625 0.501", "O 1.157 -0.273 -1.091", "O 0.434 -2.153 0.835", "Si 1.043 -3.603 1.338", "O -1.226 -0.529 -0.230", "Si -2.048 -1.893 -0.754", "F 2.456 -0.691 0.997", "Cl -2.479 1.794 1.214", "O -0.588 3.282 -0.619", "O -0.254 1.608 -2.477", "O 1.533 3.042 0.786", "H -0.488 0.915 1.542", "H 2.093 -0.232 -1.342", "H -0.051 -4.594 1.234", "H 2.176 -4.007 0.472", "H 1.502 -3.500 2.743", "H -1.146 -2.624 -1.665", "H -3.254 -1.428 -1.479", "H -2.459 -2.749 0.381", "H 0.258 0.882 -2.040", "H -1.764 0.230 0.128", "H -0.447 2.624 -1.421", "H -1.286 2.859 -0.031", "H 0.313 1.940 -3.190", "H 0.282 3.268 -0.065", "H 1.296 2.190 1.218", "H 1.627 3.686 1.506"], "the products' complex": ["O -0.472 0.136 2.104", "Si 0.126 1.470 1.393", "O 1.109 1.174 0.139", "O -1.082 2.409 0.916", "Si -2.271 2.856 -0.139", "O 2.855 -0.819 0.165", "Si 3.570 -1.373 -1.236", "F 0.937 2.296 2.509", "Cl 0.827 -2.616 1.575", "O -1.155 -1.928 -0.633", "O -0.091 -0.097 -2.030", "O -2.829 -0.682 0.836", "H -0.003 -0.735 2.027", "H 1.834 0.488 0.188", "H -2.053 4.274 -0.504", "H -3.581 2.700 0.531", "H -2.209 2.005 -1.350", "H 2.584 -2.104 -2.068", "H 4.704 -2.274 -0.917", "H 4.057 -0.169 -1.944", "H 0.347 0.476 -1.359", "H -2.177 -0.363 1.498", "H -0.464 -2.220 0.034", "H -0.722 -1.189 -1.227", "H -0.781 0.459 -2.427", "H 2.292 -1.466 0.669", "H -1.897 -1.471 -0.077", "H -3.456 -1.237 1.326"], "saddle 5": ["O 1.067 -0.359 0.596", "Si -0.428 0.347 0.323", "O -0.968 0.506 -1.224", "O -0.993 1.335 1.495", "Si -0.805 2.870 2.069", "O -1.330 -1.034 0.677", "Si -2.227 -1.453 1.996", "F 0.773 2.000 -0.180", "Cl 2.406 -0.681 -3.379", "O -0.811 -3.027 -1.191", "O 1.613 -2.321 -1.025", "O 2.352 1.938 -1.981", "H 1.816 0.256 0.555", "H -0.594 1.245 -1.724", "H -1.161 3.875 1.041", "H 0.578 3.098 2.549", "H -1.739 2.999 3.213", "H -1.436 -1.321 3.244", "H -3.447 -0.618 2.101", "H -2.619 -2.871 1.812", "H -1.139 -2.371 -0.530", "H 2.117 2.617 -2.640", "H -1.005 -3.899 -0.811", "H 1.476 -1.602 -0.319", "H 0.659 -2.714 -1.170", "H 1.880 -1.816 -1.866", "H 2.337 1.033 -2.456", "H 1.628 1.965 -1.179"], "intermediate 4": ["O 0.969 1.883 -0.355", "Si -0.286 1.052 0.391", "O 0.062 -0.086 1.610", "O -0.169 -0.248 -0.790", "Si -1.408 -0.839 -1.719", "O -1.863 1.332 -0.050", "Si -3.113 2.287 0.432", "F -0.372 2.267 1.620", "Cl 2.526 -3.567 0.787", "O -0.149 -2.530 1.476", "O 3.410 0.753 -0.782", "O 2.078 -1.358 -1.190", "H 1.163 2.728 0.080", "H 0.096 0.262 2.515", "H -0.821 -1.977 -2.472", "H -2.532 -1.350 -0.901", "H -1.906 0.159 -2.695", "H -4.266 1.961 -0.440", "H -2.780 3.725 0.279", "H -3.480 2.017 1.844", "H -0.060 -1.453 1.541", "H 3.837 1.110 -1.577", "H -0.429 -2.875 2.343", "H 0.773 -2.923 1.273", "H 2.577 1.276 -0.663", "H 2.263 -2.083 -0.513", "H 1.144 -0.949 -1.000", "H 2.738 -0.573 -1.044"], "saddle 6": ["O 1.993 -0.590 1.062", "Si 0.460 0.029 1.220", "O -0.038 1.300 0.217", "O -0.663 -0.672 2.216", "Si -1.239 -0.465 3.745", "O -0.086 -1.107 -0.089", "Si -1.453 -2.075 -0.025", "F 0.942 1.154 2.417", "Cl 0.171 2.860 -3.821", "O -1.305 1.216 -1.911", "O 2.370 1.144 -2.424", "O 1.234 -1.166 -2.108", "H -0.824 1.819 -2.598", "H 0.095 2.194 0.566", "H -2.298 -1.483 3.946", "H -0.165 -0.669 4.747", "H -1.821 0.888 3.913", "H -2.663 -1.269 0.242", "H -1.307 -3.159 0.968", "H -1.547 -2.668 -1.380", "H 1.719 1.739 -2.872", "H 1.698 -0.268 -2.231", "H -2.198 1.579 -1.766", "H -0.772 1.252 -0.991", "H 2.651 -0.156 1.624", "H 2.527 1.550 -1.557", "H 0.583 -1.141 -1.087", "H 1.934 -1.834 -2.022"]}, "run_times": ["search by a learned potential (OrbMol-v2) plus a model of solvation (28 atoms): 574 s on 32 vCPUs (Intel Xeon).", "convergence of saddles, with the descents to their ends, by B3LYP-D4 in C-PCM water, in PySCF, 9 runs (28 atoms): 209 to 1,072 s each on 16 vCPUs (AMD EPYC, Intel Xeon).", "relaxation of the lowest candidates by B3LYP-D4 in C-PCM water, in PySCF, 7 runs (28 atoms): 364 to 568 s each on 16 vCPUs (AMD EPYC, Intel Xeon).", "vibrations by B3LYP-D4 in C-PCM water, in PySCF, 12 runs (28 atoms): 493 to 812 s each on 32 vCPUs (AMD EPYC, Intel Xeon).", "def2-TZVPD single points in PySCF, in four functionals in SMD water, and in ωB97M-V also in C-PCM and a vacuum, 13 runs (28 atoms): 494 to 916 s each on 8 vCPUs (AMD EPYC, Intel Xeon).", "search by a learned potential (OrbMol-v2) plus a model of solvation, 5 runs (11 to 15 atoms): 97 to 255 s each on 16 vCPUs (AMD EPYC, Intel Xeon).", "relaxation of the lowest candidates by B3LYP-D4 in C-PCM water, in PySCF, 10 runs (2 to 15 atoms): 12 to 315 s each on 4 vCPUs (AMD EPYC, Intel Xeon).", "vibrations by B3LYP-D4 in C-PCM water, in PySCF (15 atoms): 145 s on 16 vCPUs (AMD EPYC).", "vibrations by B3LYP-D4 in C-PCM water, in PySCF, 5 runs (2 to 13 atoms): 7 to 245 s each on 4 vCPUs (AMD EPYC).", "def2-TZVPD single points in PySCF, in four functionals in SMD water, and in ωB97M-V also in C-PCM and a vacuum, 6 runs (2 to 15 atoms): 11 to 253 s each on 4 vCPUs (AMD EPYC).", "search by a learned potential (OrbMol-v2) plus a model of solvation, 2 runs (2 to 6 atoms): 11 to 18 s each on 4 vCPUs (AMD EPYC)."]}